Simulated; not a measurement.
{"formula": "La2Ir3AgSb4", "space_group": "P-4m2", "property": "relaxed structure and formation energy", "method": {"name": "r²SCAN", "program": "our DFT code", "known_error": "On compounds other than oxides and halides in our tests, it missed measured formation enthalpies by 0.06 eV per atom and volumes by 1.6% on average. Its competing phases and elements may have used any of our builds. Put on one zero, their energies agreed within 0.13 meV per atom in nine of ten, but about one magnetic run in fifty ended in another state."}, "notes": ["A learned potential took the relaxation's first steps, and DFT finished it. No distortion of lower symmetry was looked for, except any that an order of spins or orbitals brings, so the crystal may be unstable against one.", "The values with spin–orbit coupling rest on a further run, with no atom moved. All the others leave it out. In our tests on six compounds, our DFT code and VASP differed by 0.01 eV per atom on average in the coupling's effect on the formation energy.", "The hull is built from a list of measured and predicted phases of these elements, in the same method. Most of those were relaxed by a learned potential and then loosely by DFT, which in a few left the potential's cell as it was.", "In our tests the cohesive energies of 22 transition metals missed by 0.4 eV per atom on average, and a compound carries its elements' errors in proportion.", "The states at the Fermi level are averaged over about 0.1 eV.", "A label such as Ir1 counts that element's sites, in the structure's order.", "The formation energy is relative to double hcp La, fcc Ir, fcc Ag and rhombohedral Sb.", "Our list of phases has no other structure of this formula, so none was compared."], "structure": {"cell": {"a": 4.636, "c": 10.494}, "sites": [["La", "2g", 0, 0.5, 0.2497], ["Ir", "1a", 0, 0, 0], ["Ir", "2g", 0, 0.5, 0.6158], ["Ag", "1b", 0.5, 0.5, 0], ["Sb", "1c", 0.5, 0.5, 0.5], ["Sb", "1d", 0, 0, 0.5], ["Sb", "2g", 0, 0.5, 0.8634]], "relaxed_in": "r²SCAN", "before_relaxation": {"source": "a calculated one from the Alexandria database", "space_group": "P-4m2", "cell": {"a": 4.66, "c": 10.544}, "sites": [["La", "2g", 0, 0.5, 0.2489], ["Ir", "1a", 0, 0, 0], ["Ir", "2g", 0, 0.5, 0.6168], ["Ag", "1b", 0.5, 0.5, 0], ["Sb", "1c", 0.5, 0.5, 0.5], ["Sb", "1d", 0, 0, 0.5], ["Sb", "2g", 0, 0.5, 0.8633]]}}, "values": {"formation_energy_eV_per_atom": -0.716, "energy_above_hull_meV_per_atom": 58, "cohesive_energy_eV_per_atom": 4.94, "band_gap_eV": 0.0, "states_at_fermi_level_per_eV_per_atom": 0.43, "unenhanced_sommerfeld_coefficient_mJ_per_K2_per_mol_of_atoms": 1.02, "density_g_per_cm3": 10.67, "volume_Å3_per_atom": 22.55, "magnetic_order": "none", "formation_energy_with_spin_orbit_eV_per_atom": -0.703, "band_gap_with_spin_orbit_eV": 0.0, "states_at_fermi_level_with_spin_orbit_per_eV_per_atom": 0.45, "dimensions_of_bonding": 3, "is_polar": false, "nearest_neighbours_Å": {"Ir–Sb": 2.6, "Ag–Sb": 2.73, "La–Sb": 3.49}, "neighbours": {"La": "8 Sb (4 at 3.49 and 4 at 3.50 Å), 6 Ir (2 at 3.50 and 4 at 3.57 Å) and 2 Ag at 3.50 Å [1 more Sb at 4.05 Å]", "Ir1": "4 Sb at 2.73 Å, 4 Ag at 3.28 Å and 4 La at 3.50 Å", "Ir2": "5 Sb (1 at 2.60 and 4 at 2.62 Å) and 4 La at 3.57 Å", "Ag": "4 Sb at 2.73 Å, 4 Ir at 3.28 Å and 4 La at 3.50 Å", "Sb1 and Sb2": "4 Ir at 2.62 Å, 4 Sb at 3.28 Å and 4 La at 3.50 Å", "Sb3": "3 Ir (1 at 2.60 and 2 at 2.73 Å), 2 Ag at 2.73 Å and 4 La at 3.49 Å [1 more La at 4.05 Å]"}, "lowest_mixture_of_other_formulas": [{"formula": "La2Ir3Sb4", "space_group": "Pnma", "share_of_atoms": 0.9, "formation_energy_eV_per_atom": -0.86, "structure_is_from": "the Materials Project"}, {"formula": "Ag", "share_of_atoms": 0.1}], "energy_above_that_mixture_meV_per_atom": 58}, "notes_on_the_results": {"notes": ["No lower state came from starting with parallel or opposed spins."]}, "run_times": {"relaxation_and_ground_state": ["The learned potential PET-MAD, first guess at the structure, which DFT may not use (10 atoms): 9 s on 4 vCPUs (AMD EPYC).", "Our DFT code, r²SCAN single point, 8 runs: from 12 s (10 atoms, 144 k-points, light settings) to 68 s (20 atoms, 72 k-points, spin-polarised, light settings) on 4 vCPUs (AMD EPYC), summing to 4.3 min.", "Our DFT code, r²SCAN single point (20 atoms, 72 k-points, spin-polarised, light settings): 26 s on 16 vCPUs (AMD EPYC).", "Our DFT code, r²SCAN relaxation (10 atoms, 192 k-points, 6 steps): 18 s on 16 vCPUs (AMD EPYC).", "Our DFT code, r²SCAN single point with band energies (10 atoms, 196 k-points, bands at 121 k-points): 19 s on 16 vCPUs (AMD EPYC).", "Our DFT code, r²SCAN single point with density of states (10 atoms, 147 k-points, 1,176-point k-mesh for the density of states): 38 s on 16 vCPUs (AMD EPYC).", "Our DFT code, r²SCAN+SOC single point with density of states (10 atoms, 147 k-points, 1,176-point k-mesh for the density of states): 55 s on 16 vCPUs (AMD EPYC).", "Together these used 59 vCPU-minutes."]}}